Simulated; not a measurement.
{"formula": "PbMgSnBr6", "space_group": "P4_2nm", "property": "Bader charges", "method": {"name": "r²SCAN+rVV10, with Bader's analysis of the density", "program": "our DFT code", "known_error": "In our tests on over 100 crystals, our DFT code's and VASP's mean charges of an element differed by 0.01 e in the median, and by about 0.3 e at most, in perchlorates, where our DFT code's match a calculation with all the electrons."}, "notes": ["A Bader charge is not an oxidation state: in a salt it's usually smaller, and in an alloy it also counts how the atoms share the space.", "Our own script averages the atoms' charges, and gives any maximum of the density on a bond between two like atoms of a non-metal or metalloid to those atoms.", "The values leave out spin–orbit coupling.", "The remaining notes are on the crystal's structure and ground state.", "Without spin–orbit coupling, the gap in r²SCAN+rVV10 of a halide of Tl or Pb is typically about 10% too narrow.", "With spin–orbit coupling a gap in r²SCAN+rVV10 is usually too narrow, so it needn't be nearer the real one than the gap without."], "values": {"mean_charges_e": {"Pb": 1.23, "Mg": 1.72, "Sn": 1.23, "Br": -0.7}, "mean_basin_volumes_Å3": {"Pb": 25.3, "Mg": 6.1, "Sn": 23.6, "Br": 40.2}}, "structure": {"cell": {"a": 6.799, "c": 12.874}, "sites": [["Pb", "2a", 0, 0, 0], ["Mg", "2a", 0, 0, 0.334], ["Sn", "2a", 0, 0, 0.6679], ["Br", "4c", 0.1877, 0.1877, 0.4878], ["Br", "4c", 0.1921, 0.1921, 0.1832], ["Br", "4c", 0.22, 0.22, 0.8321]], "relaxed_in": "r²SCAN+rVV10", "starting_structure": "a calculated one from the Alexandria database"}, "ground_state": {"method": "r²SCAN+rVV10", "program": "our DFT code", "energy_above_hull_meV_per_atom": 71, "magnetic_order": "none"}, "run_times": {"this_property": ["Our DFT code, r²SCAN+rVV10 single point with Bader charges (18 atoms, 64 k-points): 76 s on 4 vCPUs (Intel Xeon)."]}}